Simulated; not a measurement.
{"formula": "Sc3MgC", "space_group": "Pmmm", "property": "altermagnetism and spin splitting", "method": {"name": "r²SCAN", "program": "dft", "known_error": "Its classing of a given order agreed with a second analysis for all 137 antiferromagnets in our tests, so it is as sure as the calculated order and structure."}, "notes": ["These values belong to the calculated collinear order, which may well not be the real one, and another order would have others.", "The remaining notes are on the crystal's structure and ground state.", "r²SCAN can give a metal moments that are too large, or that the real one lacks, and can choose the wrong order."], "values": {"is_altermagnet": false, "largest_spin_moment_within_a_sphere_μB": 0.27}, "structure": {"cell": {"a": 3.306, "b": 4.591, "c": 6.613}, "sites": [["Sc", "1a", 0, 0, 0], ["Sc", "2t", 0.5, 0.5, 0.2342], ["Mg", "1c", 0, 0, 0.5], ["C", "1e", 0, 0.5, 0]], "relaxed_in": "r²SCAN", "starting_structure": "a calculated one from the Alexandria database"}, "ground_state": {"method": "r²SCAN", "program": "dft", "energy_above_hull_meV_per_atom": 29, "magnetic_order": "antiferromagnetic"}, "notes_on_the_results": {"notes": ["In the calculated order, spins are parallel out to 5.66 Å, and opposed in half of the Sc1–Sc1 pairs at 6.61 Å and in all at 7.39 Å. An element's sites are numbered as they come in the structure. The real crystal's pattern can be another.", "It isn't an altermagnet, since a translation takes one spin's atoms to the other's, which makes the two spins' bands the same at every k-point. None of the orders that were searched is one.", "The remaining notes are on the crystal's structure and ground state.", "The crystal lies 29 meV per atom above another structure of this formula, one from OQMD in space group Pm-3m."]}}